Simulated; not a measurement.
{"formula": "BiIn2S4", "space_group": "P4/nnc", "property": "surface energy and band edges", "of": {"face": "(1 0 0)", "termination": "2 S, with BiIn2 at 1.32 Å beneath it as cut"}, "method": {"name": "r²SCAN+rVV10 on a slab, with HSE06 for the band edges that are marked so", "program": "dft", "known_error": "In our tests on ten faces, ionisation energies were on average 0.4 eV off in HSE06 and 0.8 in r²SCAN, and up to 1.1 and 1.7 too low (MgO), and seven faces' affinities 0.3 and 0.4 eV off on average, and up to 0.9 and 1.2; the surface energy is untested."}, "notes": ["The band edges are the crystal's own, and leave out the face's states in the gap.", "The cut breaks 4.0 Bi–S (2.83 Å) bonds per nm², for the two new faces together.", "The slab is bare and stoichiometric. A learned potential (PET-OMat) chose its cut and starting positions, from which r²SCAN+rVV10 relaxed it, with its middle held. A reconstruction may have been missed.", "The remaining notes are on the crystal's structure and ground state.", "Without spin–orbit coupling, the gap in r²SCAN+rVV10 of a compound of Pb, Bi or Po can be far wider than the real one, as it is in PbTe and Bi₂Te₃.", "With spin–orbit coupling a gap in r²SCAN+rVV10 is usually too narrow, so it needn't be nearer the real one than the gap without."], "values": {"surface_energy_J_per_m2": 0.38, "ionisation_energy_eV": 6.51, "electron_affinity_eV": 4.22, "ionisation_energy_hse06_eV": 6.74, "electron_affinity_hse06_eV": 4.04, "gap_at_face_eV": 2.12, "empty_surface_states_below_conduction_bottom_eV": 0.17, "tensile_surface_stress_averaged_over_directions_N_per_m": 0.0, "outer_atoms_move_out_from_slab_middle_A": {"S": {"least": -0.28, "greatest": 0.11}}}, "structure": {"origin_choice": 2, "cell": {"a": 7.565, "c": 13.199}, "sites": [["Bi", "4e", 0.25, 0.25, 0.1284], ["In", "4c", 0.25, 0.75, 0.75], ["In", "4d", 0.25, 0.75, 0], ["S", "16k", 0.0797, 0.5724, 0.6256]], "relaxed_in": "r²SCAN+rVV10", "starting_structure": "a guess, made by putting other elements into another crystal's structure, and relaxing or resizing it with learned potentials", "slab": {"atoms": 84, "thickness_A": 22.7, "surface_cell": {"a": 7.57, "b": 13.2, "gamma": 90.0}}}, "ground_state": {"method": "r²SCAN+rVV10", "program": "dft", "energy_above_hull_meV_per_atom": 41, "magnetic_order": "none"}, "notes_on_the_results": {"notes": ["The values leave out spin–orbit coupling, which takes the crystal's gap from 2.29 to 1.78 eV, and can move both band edges."]}, "run_times": {"this_property": ["The learned potential PET-OMat, first guess at the structure, which DFT may not use (28 atoms): 9 s on 4 vCPUs (Intel Xeon).", "The learned potential PET-OMat, screening and relaxations of candidate slabs, 5 runs: from 98 s (at most 128 atoms, 1 face) to 7.6 min (at most 128 atoms, 13 faces) on 16 vCPUs, summing to 20 min.", "r²SCAN+rVV10 relaxation in a fixed cell, 6 runs (cell with vacuum): from 51 s (56 atoms, 6 k-points, 6 steps) to 5.0 min (84 atoms, 3 k-points, 21 steps) on 16 vCPUs (AMD EPYC), summing to 11 min.", "r²SCAN+rVV10 single point, 11 runs: from 16 s (56 atoms, 2 k-points, cell with vacuum) to 4.7 min (84 atoms, 32 k-points, cell with vacuum) on 16 vCPUs (AMD EPYC), summing to 12 min.", "r²SCAN+rVV10 single point, 4 runs (28 atoms): from 29 s (21 k-points) to 37 s (24 k-points) on 4 vCPUs (AMD EPYC), summing to 2.2 min.", "r²SCAN+rVV10 single point with band energies, 2 runs (84 atoms, cell with vacuum): 2.0 min (6 k-points, bands at 17 k-points) and 2.3 min (4 k-points, bands at 14 k-points) on 16 vCPUs (AMD EPYC).", "r²SCAN+rVV10 single point with band energies, 2 runs (28 atoms, bands at 1 k-point): 18 s (8 k-points) and 22 s (18 k-points) on 4 vCPUs (AMD EPYC).", "HSE06 single point with band energies (28 atoms, 18 k-points, bands at 2 k-points): 35 s on 32 vCPUs (AMD EPYC).", "HSE06 single point, 2 runs (56 atoms, 2 k-points, cell with vacuum): 19 to 20 min each on 16 vCPUs (AMD EPYC).", "Together these used 24 vCPU-hours.", "These runs were for 5 cuts of its faces together."]}}